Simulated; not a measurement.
{"formula": "Cu3VTe2Se2", "space_group": "Cmm2", "property": "Seebeck coefficient against doping and temperature", "of": {"carriers": "electrons"}, "method": {"name": "Boltzmann equation at a constant relaxation time, on r²SCAN's bands with spin–orbit coupling", "program": "The DFT code and BoltzTraP2 26.3.1", "known_error": "In our tests on 18 doped crystals with gaps under 1 eV in r²SCAN, it missed 76 measured coefficients by 24 μV/K in the median, and nine in ten by under 100."}, "notes": ["BoltzTraP2 interpolated the bands from 237 k-points that symmetry leaves distinct, and misses further points near the edges by about 1 meV.", "Each mass is that of one parabolic band with as many electrons and the same conductivity or Seebeck coefficient. Those are of the electrons alone, and count the undoped crystal's own among them.", "The values without an axis are for grains of all orientations side by side.", "While one sign of carrier conducts, the coefficient depends on how the relaxation time changes with energy, and not on its length. The second set of values has scattering in proportion to the density of states, which in doped crystals missed measurements by more, nearly always falling short, and sometimes had the wrong sign.", "Doping only moves the Fermi level in the static crystal's bands, which is crude at 10²¹ per cm³. Phonon drag and polarons are left out, and whether the crystal can be so doped or so heated isn't calculated.", "The remaining notes are on the crystal's structure and ground state.", "r²SCAN puts Cu's and Ag's filled d levels too high, so such a compound's gap is typically 0.6 to 1.1 eV too narrow, and can close."], "caution": "Some of these results are doubtful; see the notes after them.", "values": {"net_doping_per_cm3": [1e+18, 1e+19, 1e+20, 1e+21], "seebeck_coefficient_microvolt_per_K": {"300 K": [-659, -462, -275, -123], "600 K": [-415, -576, -385, -201], "900 K": [270, -46, -424, -248]}, "seebeck_coefficient_with_scattering_by_density_of_states_microvolt_per_K": {"300 K": [-536, -340, -158, -38], "600 K": [475, -391, -282, -115], "900 K": [357, 381, -154, -176]}, "seebeck_coefficient_by_axis_microvolt_per_K": {"a": {"300 K": [-643, -446, -260, -115], "600 K": [-390, -570, -380, -200], "900 K": [264, -44, -427, -254]}, "b": {"300 K": [-662, -465, -277, -123], "600 K": [-448, -574, -382, -196], "900 K": [287, -37, -417, -240]}, "c": {"300 K": [-685, -488, -297, -133], "600 K": [-412, -587, -396, -207], "900 K": [259, -61, -430, -252]}}, "conductivity_over_relaxation_time_1e18_per_ohm_m_s": {"300 K": [0.014, 0.14, 1.3, 10], "600 K": [0.012, 0.09, 0.88, 7.8], "900 K": [0.21, 0.16, 0.7, 6.4]}, "conductivity_over_relaxation_time_by_axis_1e18_per_ohm_m_s": {"a": {"300 K": [0.017, 0.17, 1.6, 12], "600 K": [0.015, 0.1, 1.0, 8.8], "900 K": [0.25, 0.19, 0.8, 7.4]}, "b": {"300 K": [0.014, 0.14, 1.3, 11], "600 K": [0.012, 0.092, 0.9, 8.0], "900 K": [0.21, 0.16, 0.69, 6.3]}, "c": {"300 K": [0.0096, 0.096, 0.96, 8.6], "600 K": [0.01, 0.074, 0.73, 6.7], "900 K": [0.18, 0.14, 0.59, 5.6]}}, "undoped_seebeck_coefficient_microvolt_per_K": {"600 K": 379, "900 K": 295}, "undoped_seebeck_coefficient_with_scattering_by_density_of_states_microvolt_per_K": {"600 K": 534, "900 K": 351}, "undoped_seebeck_coefficient_by_axis_microvolt_per_K": {"a": {"600 K": 393, "900 K": 288}, "b": {"600 K": 361, "900 K": 312}, "c": {"600 K": 379, "900 K": 284}}, "undoped_conductivity_over_relaxation_time_1e18_per_ohm_m_s": {"600 K": 0.014, "900 K": 0.22}, "undoped_conductivity_over_relaxation_time_by_axis_1e18_per_ohm_m_s": {"a": {"600 K": 0.017, "900 K": 0.27}, "b": {"600 K": 0.013, "900 K": 0.22}, "c": {"600 K": 0.012, "900 K": 0.19}}, "undoped_carriers_of_each_sign_per_cm3": {"600 K": 2.6e+17, "900 K": 5.2e+18}, "fermi_level_above_the_conduction_band_bottom_eV": {"300 K": [-0.12, -0.06, 0.0, 0.08], "600 K": [-0.33, -0.21, -0.09, 0.04], "900 K": [-0.43, -0.37, -0.21, -0.02]}, "conductivity_mass_in_electron_masses": {"300 K": [2.1, 2.1, 2.2, 2.7], "600 K": [3.1, 3.2, 3.2, 3.6], "900 K": [4.1, 4.1, 4.1, 4.4]}, "seebeck_mass_in_electron_masses": {"300 K": [3.6, 3.6, 3.9, 4.6], "600 K": [4.6, 4.6, 4.6, 4.8], "900 K": [4.8, 4.8, 4.8, 4.8]}, "highest_power_factor_over_relaxation_time_1e10_W_per_m_K2_s": {"300 K": 16, "600 K": 32, "900 K": 40}, "doping_at_that_power_factor_per_cm3": {"300 K": 7e+20, "600 K": 1e+21, "900 K": 1e+21}, "seebeck_coefficient_at_that_power_factor_microvolt_per_K": {"300 K": -140, "600 K": -201, "900 K": -248}, "gap_of_these_bands_eV": 0.65}, "structure": {"cell": {"a": 8.005, "b": 8.27, "c": 5.734}, "sites": [["Cu", "2a", 0, 0, 0], ["Cu", "4c", 0.25, 0.25, 0.4843], ["V", "2a", 0, 0, 0.4897], ["Te", "4d", 0.2613, 0, 0.7469], ["Se", "4e", 0, 0.2317, 0.2541]], "relaxed_in": "r²SCAN", "starting_structure": "a calculated one from the Materials Project"}, "ground_state": {"method": "r²SCAN", "program": "dft", "energy_above_hull_meV_per_atom": 2, "magnetic_order": "none"}, "notes_on_the_results": {"notes": ["The undoped crystal's own electrons and holes change the coefficient by 10 μV/K or more up to 10¹⁸ per cm³ at 600 K and up to 10²⁰ at 900 K, and the second set's often at heavier doping and lower temperature too. Those values, of which some even have their sign reversed, hang on the gap, and on giving electrons and holes the same relaxation time. r²SCAN usually makes a gap too narrow.", "The bands have a gap of 0.65 eV, against a gap of 0.70 eV without spin–orbit coupling.", "Within 0.3 eV of their bottom, the conduction bands have minima at the zone-boundary point k = (0, 0, 0.5) (one valley), at the zone-boundary point k = (0.5, 0.5, 0) (2 valleys, 0.04 eV higher), at Γ (one valley, 0.10 eV higher), at the zone-boundary point k = (0, 1, 0) (one valley, in one spin–orbit branch, 0.15 eV higher) and further off at other points. Here k is in the reciprocal axes of the conventional cell. Valleys with a barrier of under 15 meV between them count as one. Where the coupling parts the spins, a valley that is named for a point may lie beside it.", "The undoped values hang on the gap, and the coefficient above all on the assumption that electrons and holes have the same relaxation time. At 300 K the gap is too wide for the sums to give them.", "The highest power factor is sought among the dopings of 10¹⁷ to 10²¹ per cm³ that give the coefficient the carriers' own sign, and leave the Fermi level within 0.5 eV of the gap. At 600 and 900 K it is still rising at one of those limits."]}, "run_times": {"this_property": ["r²SCAN+SOC single point with band energies, 3 runs (8 atoms, 96 k-points): from 29 s (bands at 31 k-points) to 80 s (bands at 201 k-points) on 16 vCPUs (Intel Xeon), summing to 2.3 min.", "BoltzTraP2, band interpolation and Boltzmann transport (8 atoms, 16 bands, 237 irreducible k-points): 7 s on 4 vCPUs (AMD EPYC).", "BoltzTraP2, band interpolation and search for valleys (8 atoms, 16 bands, 237 irreducible k-points): 3 s on 4 vCPUs (AMD EPYC).", "Together these used 38 vCPU-minutes."]}}